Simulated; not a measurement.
{"material": "amorphous Ba₀.₉Ga₀.₁O₁.₀₅ on 4H-SiC", "family": "amorphous insulators on GaN and silicon carbide", "design": {"channel": "4H-SiC", "host": "Ba", "guest": "Ga", "share": 0.1, "nitrogen": 0}, "what": "one periodic stack of amorphous Ba₀.₉Ga₀.₁O₁.₀₅ and 4H-SiC(0001), with two interfaces", "formula": "Ba37Ga4C120H24O55Si120", "method": "Quenched from the melt with the learned potential PET-MAD, and partly relaxed in r²SCAN with the channel's inner planes held. The barriers use this stack's line-up, HSE06 edges for the channel, and dielectric-dependent PBE0 edges for the vibrating glass. The channel is two mirrored halves, whose backs are capped with hydrogen and face each other across a gap.", "check_against_measurements": {"summary": "Barriers for holes were compared with 18 photoemission values from three groups, mostly of simple oxides on GaN. A change of insulator within one group's values was 0.63 eV off, against 1.03 eV for predicting no change, but among the metal oxides alone it was hardly better than predicting no change. Barriers for electrons failed the same check (1.6 eV off, no better than no change), and oxynitrides, the interface's own dipole and the other properties are unchecked.", "properties": {"barrier for holes": {"bar": "missed, with an error in a change of 0.63 eV, where 0.5 was allowed and predicting no change gives 1.03", "least_change_taken_as_resolved": "0.65 eV"}}, "failed": {"barrier for electrons": "an error in a change of 1.63 eV, against a bar of 0.50 and 1.60 for predicting no change"}}, "known_limit": "Against 12 measured cases on GaN and SiC, ten of this method's conduction edges were within about 0.8 eV, as often high as low. MgO's was about 3 eV too low, and that of an oxide of Al and Ti 1.5 eV too high. So a change in the barrier for electrons between insulators was no better than predicting none.", "caveats": ["By our own rule, a cell is partly crystallised if its cations' strongest Bragg peak is over half a perfect crystal's. Glassy ones have 0.15 to 0.4 of it, and some lie between.", "The hybrid's gaps of these glasses can miss those of real films by about 2 eV either way. Silica's is 9.9 eV against a measured 8.9 (Afanas'ev and Stesmans, 2000), and MgO's barriers on GaN are 2.3 eV for holes and 0.1 for electrons, against a measured 1.2 and 2.8 (Supardan and colleagues, 2019)."], "quench_ps": 13.8, "partly_crystallised": false, "strongest_bragg_peak_of_the_cations": 0.301, "barriers_ev": {"electrons": 0.929, "holes": -0.126}, "r2scan_gap_at_one_k_point_ev": 0.435, "largest_force_left_ev_angstrom": 0.05, "structure_from_learned_potential": {"lattice_angstrom": [[9.228, 5.328, 0.0], [-9.228, 5.328, 0.0], [0.0, 0.0, 52.312]], "sites_fractional": [["Si", 0.9945, 0.5015, 0.5255], ["Si", 0.1669, 0.8332, 0.5268], ["Si", 0.9967, 0.0024, 0.5267], ["Si", 0.1662, 0.3371, 0.526], ["Si", 0.332, 0.6677, 0.524], ["Si", 0.3334, 0.1635, 0.527], ["Si", 0.4985, 0.4999, 0.5246], ["Si", 0.6655, 0.8347, 0.5233], ["Si", 0.5014, 0.0009, 0.5249], ["Si", 0.663, 0.3324, 0.5142], ["Si", 0.8323, 0.67, 0.5167], ["Si", 0.8368, 0.1757, 0.5255], ["C", 0.1638, 0.6666, 0.513], ["C", 0.3327, 0.9992, 0.513], ["C", 0.1667, 0.1671, 0.5139], ["C", 0.3342, 0.5011, 0.5123], ["C", 0.4994, 0.8341, 0.5117], ["C", 0.496, 0.3332, 0.5123], ["C", 0.664, 0.6663, 0.5112], ["C", 0.8323, 0.0036, 0.5129], ["C", 0.6676, 0.1678, 0.5113], ["C", 0.8311, 0.5018, 0.5107], ["C", 0.0009, 0.8362, 0.5129], ["C", 0.001, 0.3386, 0.5124], ["Si", 0.1669, 0.6667, 0.4765], ["Si", 0.3325, 0.9991, 0.4767], ["Si", 0.1662, 0.1664, 0.4771], ["Si", 0.3328, 0.4999, 0.4762], ["Si", 0.4993, 0.8335, 0.4758], ["Si", 0.4972, 0.3326, 0.4751], ["Si", 0.6654, 0.6668, 0.4748], ["Si", 0.8339, 0.0017, 0.4764], ["Si", 0.6668, 0.1654, 0.4749], ["Si", 0.8343, 0.5005, 0.474], ["Si", 0.0014, 0.8352, 0.4757], ["Si", 0.0012, 0.3344, 0.4764], ["C", 0.1667, 0.5, 0.4638], ["C", 0.3333, 0.8333, 0.4638], ["C", 0.1667, 1.0, 0.4638], ["C", 0.3333, 0.3333, 0.4638], ["C", 0.5, 0.6667, 0.4638], ["C", 0.5, 0.1667, 0.4638], ["C", 0.6667, 0.5, 0.4638], ["C", 0.8333, 0.8333, 0.4638], ["C", 0.6667, 1.0, 0.4638], ["C", 0.8333, 0.3333, 0.4638], ["C", 0.0, 0.6667, 0.4638], ["C", 0.0, 0.1667, 0.4638], ["Si", 0.1667, 0.5, 0.4276], ["Si", 0.3333, 0.8333, 0.4276], ["Si", 0.1667, 1.0, 0.4276], ["Si", 0.3333, 0.3333, 0.4276], ["Si", 0.5, 0.6667, 0.4276], ["Si", 0.5, 0.1667, 0.4276], ["Si", 0.6667, 0.5, 0.4276], ["Si", 0.8333, 0.8333, 0.4276], ["Si", 0.6667, 1.0, 0.4276], ["Si", 0.8333, 0.3333, 0.4276], ["Si", 0.0, 0.6667, 0.4276], ["Si", 0.0, 0.1667, 0.4276], ["C", 0.1667, 0.6667, 0.4155], ["C", 0.3333, 0.0, 0.4155], ["C", 0.1667, 0.1667, 0.4155], ["C", 0.3333, 0.5, 0.4155], ["C", 0.5, 0.8333, 0.4155], ["C", 0.5, 0.3333, 0.4155], ["C", 0.6667, 0.6667, 0.4155], ["C", 0.8333, 0.0, 0.4155], ["C", 0.6667, 0.1667, 0.4155], ["C", 0.8333, 0.5, 0.4155], ["C", 0.0, 0.8333, 0.4155], ["C", 0.0, 0.3333, 0.4155], ["Si", 0.1667, 0.6667, 0.3795], ["Si", 0.3333, 0.0, 0.3795], ["Si", 0.1667, 0.1667, 0.3795], ["Si", 0.3333, 0.5, 0.3795], ["Si", 0.5, 0.8333, 0.3795], ["Si", 0.5, 0.3333, 0.3795], ["Si", 0.6667, 0.6667, 0.3795], ["Si", 0.8333, 0.0, 0.3795], ["Si", 0.6667, 0.1667, 0.3795], ["Si", 0.8333, 0.5, 0.3795], ["Si", 0.0, 0.8333, 0.3795], ["Si", 0.0, 0.3333, 0.3795], ["C", 1.0, 0.5, 0.3675], ["C", 0.1667, 0.8333, 0.3675], ["C", 0.0, 0.0, 0.3675], ["C", 0.1667, 0.3333, 0.3675], ["C", 0.3333, 0.6667, 0.3675], ["C", 0.3333, 0.1667, 0.3675], ["C", 0.5, 0.5, 0.3675], ["C", 0.6667, 0.8333, 0.3675], ["C", 0.5, 1.0, 0.3675], ["C", 0.6667, 0.3333, 0.3675], ["C", 0.8333, 0.6667, 0.3675], ["C", 0.8333, 0.1667, 0.3675], ["Si", 1.0, 0.5, 0.3313], ["Si", 0.1667, 0.8333, 0.3313], ["Si", 0.0, 0.0, 0.3313], ["Si", 0.1667, 0.3333, 0.3313], ["Si", 0.3333, 0.6667, 0.3313], ["Si", 0.3333, 0.1667, 0.3313], ["Si", 0.5, 0.5, 0.3313], ["Si", 0.6667, 0.8333, 0.3313], ["Si", 0.5, 1.0, 0.3313], ["Si", 0.6667, 0.3333, 0.3313], ["Si", 0.8333, 0.6667, 0.3313], ["Si", 0.8333, 0.1667, 0.3313], ["C", 0.1667, 0.6667, 0.3193], ["C", 0.3333, 0.0, 0.3193], ["C", 0.1667, 0.1667, 0.3193], ["C", 0.3333, 0.5, 0.3193], ["C", 0.5, 0.8333, 0.3193], ["C", 0.5, 0.3333, 0.3193], ["C", 0.6667, 0.6667, 0.3193], ["C", 0.8333, 0.0, 0.3193], ["C", 0.6667, 0.1667, 0.3193], ["C", 0.8333, 0.5, 0.3193], ["C", 0.0, 0.8333, 0.3193], ["C", 0.0, 0.3333, 0.3193], ["H", 0.1667, 0.6667, 0.2988], ["H", 0.3333, 0.0, 0.2988], ["H", 0.1667, 0.1667, 0.2988], ["H", 0.3333, 0.5, 0.2988], ["H", 0.5, 0.8333, 0.2988], ["H", 0.5, 0.3333, 0.2988], ["H", 0.6667, 0.6667, 0.2988], ["H", 0.8333, 0.0, 0.2988], ["H", 0.6667, 0.1667, 0.2988], ["H", 0.8333, 0.5, 0.2988], ["H", 0.0, 0.8333, 0.2988], ["H", 0.0, 0.3333, 0.2988], ["Si", 0.9987, 0.4998, 0.0065], ["Si", 0.1627, 0.8327, 0.9985], ["Si", 0.0013, 0.9994, 0.9986], ["Si", 0.1647, 0.3381, 0.9966], ["Si", 0.3387, 0.674, 0.9982], ["Si", 0.3344, 0.172, 0.9968], ["Si", 0.4973, 0.5035, 0.9969], ["Si", 0.6688, 0.8344, 0.0098], ["Si", 0.4989, 0.0035, 0.0072], ["Si", 0.6667, 0.3342, 0.9975], ["Si", 0.835, 0.6705, 0.9985], ["Si", 0.8226, 0.1558, 0.998], ["C", 0.1682, 0.6677, 0.0114], ["C", 0.3304, 0.0006, 0.0113], ["C", 0.1669, 0.1706, 0.0103], ["C", 0.332, 0.5037, 0.0105], ["C", 0.5014, 0.8368, 0.0134], ["C", 0.5014, 0.3372, 0.0102], ["C", 0.6656, 0.6656, 0.0121], ["C", 0.8357, 0.0018, 0.0129], ["C", 0.6665, 0.1688, 0.0122], ["C", 0.832, 0.5017, 0.0115], ["C", 0.9998, 0.8337, 0.012], ["C", 0.9929, 0.328, 0.0106], ["Si", 0.167, 0.6668, 0.0483], ["Si", 0.332, 0.001, 0.0483], ["Si", 0.1679, 0.1682, 0.0468], ["Si", 0.3326, 0.4995, 0.047], ["Si", 0.4994, 0.833, 0.0499], ["Si", 0.4993, 0.334, 0.0468], ["Si", 0.6665, 0.665, 0.0487], ["Si", 0.8354, 0.0016, 0.0491], ["Si", 0.6672, 0.1682, 0.0486], ["Si", 0.8326, 0.5006, 0.0483], ["Si", 0.0003, 0.8336, 0.0477], ["Si", 0.9992, 0.3317, 0.048], ["C", 0.1667, 0.5, 0.0601], ["C", 0.3333, 0.8333, 0.0601], ["C", 0.1667, 1.0, 0.0601], ["C", 0.3333, 0.3333, 0.0601], ["C", 0.5, 0.6667, 0.0601], ["C", 0.5, 0.1667, 0.0601], ["C", 0.6667, 0.5, 0.0601], ["C", 0.8333, 0.8333, 0.0601], ["C", 0.6667, 1.0, 0.0601], ["C", 0.8333, 0.3333, 0.0601], ["C", 0.0, 0.6667, 0.0601], ["C", 0.0, 0.1667, 0.0601], ["Si", 0.1667, 0.5, 0.0963], ["Si", 0.3333, 0.8333, 0.0963], ["Si", 0.1667, 1.0, 0.0963], ["Si", 0.3333, 0.3333, 0.0963], ["Si", 0.5, 0.6667, 0.0963], ["Si", 0.5, 0.1667, 0.0963], ["Si", 0.6667, 0.5, 0.0963], ["Si", 0.8333, 0.8333, 0.0963], ["Si", 0.6667, 1.0, 0.0963], ["Si", 0.8333, 0.3333, 0.0963], ["Si", 0.0, 0.6667, 0.0963], ["Si", 0.0, 0.1667, 0.0963], ["C", 0.1667, 0.6667, 0.1083], ["C", 0.3333, 0.0, 0.1083], ["C", 0.1667, 0.1667, 0.1083], ["C", 0.3333, 0.5, 0.1083], ["C", 0.5, 0.8333, 0.1083], ["C", 0.5, 0.3333, 0.1083], ["C", 0.6667, 0.6667, 0.1083], ["C", 0.8333, 0.0, 0.1083], ["C", 0.6667, 0.1667, 0.1083], ["C", 0.8333, 0.5, 0.1083], ["C", 0.0, 0.8333, 0.1083], ["C", 0.0, 0.3333, 0.1083], ["Si", 0.1667, 0.6667, 0.1444], ["Si", 0.3333, 0.0, 0.1444], ["Si", 0.1667, 0.1667, 0.1444], ["Si", 0.3333, 0.5, 0.1444], ["Si", 0.5, 0.8333, 0.1444], ["Si", 0.5, 0.3333, 0.1444], ["Si", 0.6667, 0.6667, 0.1444], ["Si", 0.8333, 0.0, 0.1444], ["Si", 0.6667, 0.1667, 0.1444], ["Si", 0.8333, 0.5, 0.1444], ["Si", 0.0, 0.8333, 0.1444], ["Si", 0.0, 0.3333, 0.1444], ["C", 1.0, 0.5, 0.1563], ["C", 0.1667, 0.8333, 0.1563], ["C", 0.0, 0.0, 0.1563], ["C", 0.1667, 0.3333, 0.1563], ["C", 0.3333, 0.6667, 0.1563], ["C", 0.3333, 0.1667, 0.1563], ["C", 0.5, 0.5, 0.1563], ["C", 0.6667, 0.8333, 0.1563], ["C", 0.5, 1.0, 0.1563], ["C", 0.6667, 0.3333, 0.1563], ["C", 0.8333, 0.6667, 0.1563], ["C", 0.8333, 0.1667, 0.1563], ["Si", 1.0, 0.5, 0.1925], ["Si", 0.1667, 0.8333, 0.1925], ["Si", 0.0, 0.0, 0.1925], ["Si", 0.1667, 0.3333, 0.1925], ["Si", 0.3333, 0.6667, 0.1925], ["Si", 0.3333, 0.1667, 0.1925], ["Si", 0.5, 0.5, 0.1925], ["Si", 0.6667, 0.8333, 0.1925], ["Si", 0.5, 1.0, 0.1925], ["Si", 0.6667, 0.3333, 0.1925], ["Si", 0.8333, 0.6667, 0.1925], ["Si", 0.8333, 0.1667, 0.1925], ["C", 0.1667, 0.6667, 0.2046], ["C", 0.3333, 0.0, 0.2046], ["C", 0.1667, 0.1667, 0.2046], ["C", 0.3333, 0.5, 0.2046], ["C", 0.5, 0.8333, 0.2046], ["C", 0.5, 0.3333, 0.2046], ["C", 0.6667, 0.6667, 0.2046], ["C", 0.8333, 0.0, 0.2046], ["C", 0.6667, 0.1667, 0.2046], ["C", 0.8333, 0.5, 0.2046], ["C", 0.0, 0.8333, 0.2046], ["C", 0.0, 0.3333, 0.2046], ["H", 0.1667, 0.6667, 0.225], ["H", 0.3333, 0.0, 0.225], ["H", 0.1667, 0.1667, 0.225], ["H", 0.3333, 0.5, 0.225], ["H", 0.5, 0.8333, 0.225], ["H", 0.5, 0.3333, 0.225], ["H", 0.6667, 0.6667, 0.225], ["H", 0.8333, 0.0, 0.225], ["H", 0.6667, 0.1667, 0.225], ["H", 0.8333, 0.5, 0.225], ["H", 0.0, 0.8333, 0.225], ["H", 0.0, 0.3333, 0.225], ["Ba", 0.7398, 0.9077, 0.7722], ["O", 0.166, 0.8315, 0.9684], ["Ba", 0.0139, 0.8014, 0.8096], ["O", 0.2935, 0.3131, 0.6379], ["O", 0.9562, 0.505, 0.5551], ["O", 0.9931, 0.7563, 0.8594], ["Ba", 0.664, 0.3057, 0.5764], ["O", 0.7804, 0.4194, 0.7364], ["O", 0.3227, 0.3288, 0.7925], ["O", 0.1659, 0.1648, 0.8456], ["O", 0.0905, 0.4272, 0.837], ["O", 0.3404, 0.6702, 0.5554], ["O", 0.0962, 0.3561, 0.9047], ["O", 0.134, 0.4055, 0.7465], ["O", 0.8231, 0.4925, 0.9092], ["Ba", 0.5273, 0.2544, 0.643], ["Ba", 0.7901, 0.1111, 0.6469], ["O", 0.7192, 0.0992, 0.7982], ["O", 0.5023, 0.5543, 0.901], ["O", 0.359, 0.1764, 0.5574], ["Ba", 0.1173, 0.506, 0.589], ["O", 0.5054, 0.5262, 0.9667], ["O", 0.985, 0.9919, 0.5573], ["O", 0.9787, 0.9855, 0.9686], ["O", 0.7409, 0.4856, 0.6122], ["Ba", 0.5791, 0.5069, 0.7694], ["O", 0.371, 0.1159, 0.7358], ["Ba", 0.1197, 0.1457, 0.9305], ["O", 0.2297, 0.7484, 0.9087], ["O", 0.4904, 0.7107, 0.6026], ["Ba", 0.2395, 0.9883, 0.8658], ["O", 0.7271, 0.2709, 0.6754], ["Ba", 0.5865, 0.0566, 0.7085], ["O", 0.2782, 0.0286, 0.8123], ["O", 0.8226, 0.6666, 0.9683], ["O", 0.3229, 0.1255, 0.9081], ["Ba", 0.2348, 0.5397, 0.7925], ["Ba", 0.7522, 0.6987, 0.8797], ["Ba", 0.7629, 0.0013, 0.5869], ["O", 0.5923, 0.8718, 0.6756], ["O", 0.8716, 0.8845, 0.9127], ["Ba", 0.9917, 0.6887, 0.742], ["O", 0.5097, 0.5076, 0.5559], ["O", 0.9491, 0.9823, 0.6166], ["O", 0.5263, 0.0136, 0.555], ["O", 0.1302, 0.7714, 0.6242], ["O", 0.0267, 0.0735, 0.7952], ["O", 0.8228, 0.7105, 0.7757], ["Ba", 0.1501, 0.1717, 0.7506], ["O", 0.2522, 0.529, 0.6712], ["O", 0.8336, 0.1947, 0.5557], ["Ba", 0.7687, 0.8112, 0.7011], ["O", 0.1499, 0.3507, 0.9663], ["Ba", 0.1801, 0.1843, 0.5894], ["Ba", 0.519, 0.6037, 0.6456], ["O", 0.7188, 0.5981, 0.6719], ["Ba", 0.5505, 0.3826, 0.9298], ["Ba", 0.1045, 0.0229, 0.6575], ["O", 0.2843, 0.8235, 0.7126], ["Ba", 0.9978, 0.741, 0.9296], ["Ba", 0.3629, 0.8931, 0.5912], ["Ba", 0.2723, 0.3991, 0.8678], ["Ba", 0.0364, 0.558, 0.8749], ["Ba", 0.9004, 0.5414, 0.6484], ["O", 0.0659, 0.9322, 0.7105], ["Ba", 0.8601, 0.2988, 0.7683], ["O", 0.3725, 0.7254, 0.9693], ["O", 0.1592, 0.8299, 0.5574], ["Ba", 0.9733, 0.3385, 0.7056], ["O", 0.4668, 0.7327, 0.7714], ["O", 0.5786, 0.5997, 0.7258], ["Ga", 0.4946, 0.6583, 0.5704], ["O", 0.6851, 0.3271, 0.9675], ["O", 0.1679, 0.3495, 0.5567], ["O", 0.3375, 0.1656, 0.9664], ["Ba", 0.9398, 0.7655, 0.5909], ["Ba", 0.7215, 0.8309, 0.949], ["Ba", 0.9206, 0.164, 0.8324], ["Ga", 0.1567, 0.3577, 0.6521], ["Ba", 0.3771, 0.9712, 0.9377], ["Ba", 0.3996, 0.9576, 0.7783], ["Ba", 0.3579, 0.6319, 0.7257], ["O", 0.0243, 0.3616, 0.6292], ["O", 0.6586, 0.808, 0.5541], ["O", 0.8105, 0.099, 0.7339], ["Ba", 0.8957, 0.3345, 0.9359], ["Ga", 0.2612, 0.9868, 0.7101], ["O", 0.3535, 0.064, 0.6781], ["Ba", 0.3131, 0.5693, 0.9295], ["O", 0.0316, 0.2009, 0.6735], ["O", 0.1485, 0.7215, 0.78], ["Ba", 0.3192, 0.7978, 0.6628], ["O", 0.7937, 0.1188, 0.9682], ["Ba", 0.5928, 0.39, 0.7056], ["O", 0.5894, 0.1112, 0.6137], ["Ga", 0.2146, 0.1619, 0.8111]]}, "structure_after_r2scan": {"lattice_angstrom": [[9.228, 5.328, 0.0], [-9.228, 5.328, 0.0], [0.0, 0.0, 52.312]], "sites_fractional": [["Si", 0.996, 0.4996, 0.5254], ["Si", 0.1694, 0.8318, 0.5268], ["Si", 0.9974, 0.9996, 0.5265], ["Si", 0.167, 0.3341, 0.5262], ["Si", 0.3327, 0.665, 0.5242], ["Si", 0.3346, 0.1624, 0.5267], ["Si", 0.4993, 0.4977, 0.5242], ["Si", 0.6647, 0.8327, 0.5234], ["Si", 0.5006, 0.9985, 0.5247], ["Si", 0.6636, 0.3312, 0.5152], ["Si", 0.8331, 0.6688, 0.5166], ["Si", 0.8375, 0.1727, 0.5254], ["C", 0.1649, 0.6648, 0.513], ["C", 0.3331, 0.998, 0.5127], ["C", 0.167, 0.1653, 0.5138], ["C", 0.3345, 0.499, 0.5122], ["C", 0.4989, 0.832, 0.5116], ["C", 0.4971, 0.332, 0.5118], ["C", 0.665, 0.6654, 0.5111], ["C", 0.8322, 0.0011, 0.5129], ["C", 0.6679, 0.1668, 0.5114], ["C", 0.8316, 0.5003, 0.5106], ["C", 0.0021, 0.8341, 0.5128], ["C", 0.0016, 0.3363, 0.5124], ["Si", 0.1673, 0.6662, 0.4767], ["Si", 0.3325, 0.9987, 0.4768], ["Si", 0.1662, 0.1661, 0.4773], ["Si", 0.3329, 0.4995, 0.4764], ["Si", 0.4991, 0.8331, 0.476], ["Si", 0.4975, 0.3323, 0.4752], ["Si", 0.6656, 0.6667, 0.4749], ["Si", 0.8339, 0.0013, 0.4766], ["Si", 0.6666, 0.1655, 0.4751], ["Si", 0.8341, 0.5001, 0.4741], ["Si", 0.0015, 0.8348, 0.4758], ["Si", 0.0015, 0.334, 0.4766], ["C", 0.1667, 0.5, 0.4638], ["C", 0.3333, 0.8333, 0.4638], ["C", 0.1667, 1.0, 0.4638], ["C", 0.3333, 0.3333, 0.4638], ["C", 0.5, 0.6667, 0.4638], ["C", 0.5, 0.1667, 0.4638], ["C", 0.6667, 0.5, 0.4638], ["C", 0.8333, 0.8333, 0.4638], ["C", 0.6667, 1.0, 0.4638], ["C", 0.8333, 0.3333, 0.4638], ["C", 0.0, 0.6667, 0.4638], ["C", 0.0, 0.1667, 0.4638], ["Si", 0.1667, 0.5, 0.4276], ["Si", 0.3333, 0.8333, 0.4276], ["Si", 0.1667, 1.0, 0.4276], ["Si", 0.3333, 0.3333, 0.4276], ["Si", 0.5, 0.6667, 0.4276], ["Si", 0.5, 0.1667, 0.4276], ["Si", 0.6667, 0.5, 0.4276], ["Si", 0.8333, 0.8333, 0.4276], ["Si", 0.6667, 1.0, 0.4276], ["Si", 0.8333, 0.3333, 0.4276], ["Si", 0.0, 0.6667, 0.4276], ["Si", 0.0, 0.1667, 0.4276], ["C", 0.1667, 0.6667, 0.4155], ["C", 0.3333, 0.0, 0.4155], ["C", 0.1667, 0.1667, 0.4155], ["C", 0.3333, 0.5, 0.4155], ["C", 0.5, 0.8333, 0.4155], ["C", 0.5, 0.3333, 0.4155], ["C", 0.6667, 0.6667, 0.4155], ["C", 0.8333, 0.0, 0.4155], ["C", 0.6667, 0.1667, 0.4155], ["C", 0.8333, 0.5, 0.4155], ["C", 0.0, 0.8333, 0.4155], ["C", 0.0, 0.3333, 0.4155], ["Si", 0.1667, 0.6667, 0.3795], ["Si", 0.3333, 0.0, 0.3795], ["Si", 0.1667, 0.1667, 0.3795], ["Si", 0.3333, 0.5, 0.3795], ["Si", 0.5, 0.8333, 0.3795], ["Si", 0.5, 0.3333, 0.3795], ["Si", 0.6667, 0.6667, 0.3795], ["Si", 0.8333, 0.0, 0.3795], ["Si", 0.6667, 0.1667, 0.3795], ["Si", 0.8333, 0.5, 0.3795], ["Si", 0.0, 0.8333, 0.3795], ["Si", 0.0, 0.3333, 0.3795], ["C", 1.0, 0.5, 0.3675], ["C", 0.1667, 0.8333, 0.3675], ["C", 0.0, 0.0, 0.3675], ["C", 0.1667, 0.3333, 0.3675], ["C", 0.3333, 0.6667, 0.3675], ["C", 0.3333, 0.1667, 0.3675], ["C", 0.5, 0.5, 0.3675], ["C", 0.6667, 0.8333, 0.3675], ["C", 0.5, 1.0, 0.3675], ["C", 0.6667, 0.3333, 0.3675], ["C", 0.8333, 0.6667, 0.3675], ["C", 0.8333, 0.1667, 0.3675], ["Si", 1.0, 0.5, 0.3313], ["Si", 0.1667, 0.8333, 0.3313], ["Si", 0.0, 0.0, 0.3313], ["Si", 0.1667, 0.3333, 0.3313], ["Si", 0.3333, 0.6667, 0.3313], ["Si", 0.3333, 0.1667, 0.3313], ["Si", 0.5, 0.5, 0.3313], ["Si", 0.6667, 0.8333, 0.3313], ["Si", 0.5, 1.0, 0.3313], ["Si", 0.6667, 0.3333, 0.3313], ["Si", 0.8333, 0.6667, 0.3313], ["Si", 0.8333, 0.1667, 0.3313], ["C", 0.1667, 0.6667, 0.3193], ["C", 0.3333, 0.0, 0.3193], ["C", 0.1667, 0.1667, 0.3193], ["C", 0.3333, 0.5, 0.3193], ["C", 0.5, 0.8333, 0.3193], ["C", 0.5, 0.3333, 0.3193], ["C", 0.6667, 0.6667, 0.3193], ["C", 0.8333, 0.0, 0.3193], ["C", 0.6667, 0.1667, 0.3193], ["C", 0.8333, 0.5, 0.3193], ["C", 0.0, 0.8333, 0.3193], ["C", 0.0, 0.3333, 0.3193], ["H", 0.1667, 0.6667, 0.2988], ["H", 0.3333, 0.0, 0.2988], ["H", 0.1667, 0.1667, 0.2988], ["H", 0.3333, 0.5, 0.2988], ["H", 0.5, 0.8333, 0.2988], ["H", 0.5, 0.3333, 0.2988], ["H", 0.6667, 0.6667, 0.2988], ["H", 0.8333, 0.0, 0.2988], ["H", 0.6667, 0.1667, 0.2988], ["H", 0.8333, 0.5, 0.2988], ["H", 0.0, 0.8333, 0.2988], ["H", 0.0, 0.3333, 0.2988], ["Si", 0.9986, 0.4985, 0.0065], ["Si", 0.1631, 0.8316, 0.9985], ["Si", 0.0012, 0.9979, 0.9986], ["Si", 0.1651, 0.3356, 0.9968], ["Si", 0.3381, 0.6708, 0.9983], ["Si", 0.3356, 0.1704, 0.997], ["Si", 0.498, 0.5012, 0.9969], ["Si", 0.6689, 0.8336, 0.0081], ["Si", 0.4995, 0.0018, 0.0072], ["Si", 0.6688, 0.3332, 0.9979], ["Si", 0.8365, 0.6689, 0.9984], ["Si", 0.8205, 0.1523, 0.9979], ["C", 0.1682, 0.6663, 0.0115], ["C", 0.331, 0.9993, 0.0115], ["C", 0.1674, 0.1689, 0.0103], ["C", 0.3323, 0.5014, 0.0106], ["C", 0.5011, 0.8347, 0.0134], ["C", 0.5025, 0.3359, 0.0103], ["C", 0.6664, 0.665, 0.0117], ["C", 0.8357, 0.0001, 0.0129], ["C", 0.6663, 0.1671, 0.0125], ["C", 0.8326, 0.5009, 0.012], ["C", 0.0006, 0.8329, 0.012], ["C", 0.9927, 0.3266, 0.0104], ["Si", 0.1668, 0.6663, 0.0482], ["Si", 0.3322, 0.0008, 0.0482], ["Si", 0.168, 0.1679, 0.0466], ["Si", 0.3326, 0.499, 0.0468], ["Si", 0.4997, 0.8327, 0.0497], ["Si", 0.4996, 0.3338, 0.0467], ["Si", 0.6669, 0.6657, 0.0483], ["Si", 0.8349, 0.0007, 0.0488], ["Si", 0.6669, 0.1676, 0.0486], ["Si", 0.8327, 0.5007, 0.0483], ["Si", 0.0003, 0.8333, 0.0475], ["Si", 0.9987, 0.3313, 0.0478], ["C", 0.1667, 0.5, 0.0601], ["C", 0.3333, 0.8333, 0.0601], ["C", 0.1667, 1.0, 0.0601], ["C", 0.3333, 0.3333, 0.0601], ["C", 0.5, 0.6667, 0.0601], ["C", 0.5, 0.1667, 0.0601], ["C", 0.6667, 0.5, 0.0601], ["C", 0.8333, 0.8333, 0.0601], ["C", 0.6667, 1.0, 0.0601], ["C", 0.8333, 0.3333, 0.0601], ["C", 0.0, 0.6667, 0.0601], ["C", 0.0, 0.1667, 0.0601], ["Si", 0.1667, 0.5, 0.0963], ["Si", 0.3333, 0.8333, 0.0963], ["Si", 0.1667, 1.0, 0.0963], ["Si", 0.3333, 0.3333, 0.0963], ["Si", 0.5, 0.6667, 0.0963], ["Si", 0.5, 0.1667, 0.0963], ["Si", 0.6667, 0.5, 0.0963], ["Si", 0.8333, 0.8333, 0.0963], ["Si", 0.6667, 1.0, 0.0963], ["Si", 0.8333, 0.3333, 0.0963], ["Si", 0.0, 0.6667, 0.0963], ["Si", 0.0, 0.1667, 0.0963], ["C", 0.1667, 0.6667, 0.1083], ["C", 0.3333, 0.0, 0.1083], ["C", 0.1667, 0.1667, 0.1083], ["C", 0.3333, 0.5, 0.1083], ["C", 0.5, 0.8333, 0.1083], ["C", 0.5, 0.3333, 0.1083], ["C", 0.6667, 0.6667, 0.1083], ["C", 0.8333, 0.0, 0.1083], ["C", 0.6667, 0.1667, 0.1083], ["C", 0.8333, 0.5, 0.1083], ["C", 0.0, 0.8333, 0.1083], ["C", 0.0, 0.3333, 0.1083], ["Si", 0.1667, 0.6667, 0.1444], ["Si", 0.3333, 0.0, 0.1444], ["Si", 0.1667, 0.1667, 0.1444], ["Si", 0.3333, 0.5, 0.1444], ["Si", 0.5, 0.8333, 0.1444], ["Si", 0.5, 0.3333, 0.1444], ["Si", 0.6667, 0.6667, 0.1444], ["Si", 0.8333, 0.0, 0.1444], ["Si", 0.6667, 0.1667, 0.1444], ["Si", 0.8333, 0.5, 0.1444], ["Si", 0.0, 0.8333, 0.1444], ["Si", 0.0, 0.3333, 0.1444], ["C", 1.0, 0.5, 0.1563], ["C", 0.1667, 0.8333, 0.1563], ["C", 0.0, 0.0, 0.1563], ["C", 0.1667, 0.3333, 0.1563], ["C", 0.3333, 0.6667, 0.1563], ["C", 0.3333, 0.1667, 0.1563], ["C", 0.5, 0.5, 0.1563], ["C", 0.6667, 0.8333, 0.1563], ["C", 0.5, 1.0, 0.1563], ["C", 0.6667, 0.3333, 0.1563], ["C", 0.8333, 0.6667, 0.1563], ["C", 0.8333, 0.1667, 0.1563], ["Si", 1.0, 0.5, 0.1925], ["Si", 0.1667, 0.8333, 0.1925], ["Si", 0.0, 0.0, 0.1925], ["Si", 0.1667, 0.3333, 0.1925], ["Si", 0.3333, 0.6667, 0.1925], ["Si", 0.3333, 0.1667, 0.1925], ["Si", 0.5, 0.5, 0.1925], ["Si", 0.6667, 0.8333, 0.1925], ["Si", 0.5, 1.0, 0.1925], ["Si", 0.6667, 0.3333, 0.1925], ["Si", 0.8333, 0.6667, 0.1925], ["Si", 0.8333, 0.1667, 0.1925], ["C", 0.1667, 0.6667, 0.2046], ["C", 0.3333, 0.0, 0.2046], ["C", 0.1667, 0.1667, 0.2046], ["C", 0.3333, 0.5, 0.2046], ["C", 0.5, 0.8333, 0.2046], ["C", 0.5, 0.3333, 0.2046], ["C", 0.6667, 0.6667, 0.2046], ["C", 0.8333, 0.0, 0.2046], ["C", 0.6667, 0.1667, 0.2046], ["C", 0.8333, 0.5, 0.2046], ["C", 0.0, 0.8333, 0.2046], ["C", 0.0, 0.3333, 0.2046], ["H", 0.1667, 0.6667, 0.225], ["H", 0.3333, 0.0, 0.225], ["H", 0.1667, 0.1667, 0.225], ["H", 0.3333, 0.5, 0.225], ["H", 0.5, 0.8333, 0.225], ["H", 0.5, 0.3333, 0.225], ["H", 0.6667, 0.6667, 0.225], ["H", 0.8333, 0.0, 0.225], ["H", 0.6667, 0.1667, 0.225], ["H", 0.8333, 0.5, 0.225], ["H", 0.0, 0.8333, 0.225], ["H", 0.0, 0.3333, 0.225], ["Ba", 0.7825, 0.8886, 0.7733], ["O", 0.1685, 0.8297, 0.9684], ["Ba", 0.049, 0.7779, 0.8094], ["O", 0.3227, 0.2704, 0.6378], ["O", 0.9555, 0.5017, 0.5549], ["O", 0.0102, 0.7333, 0.8599], ["Ba", 0.6673, 0.2838, 0.5768], ["O", 0.8366, 0.3965, 0.7342], ["O", 0.3564, 0.3007, 0.7939], ["O", 0.1996, 0.145, 0.8471], ["O", 0.1179, 0.4038, 0.8389], ["O", 0.3412, 0.6642, 0.5556], ["O", 0.1104, 0.3463, 0.9062], ["O", 0.1632, 0.3726, 0.7486], ["O", 0.8341, 0.4799, 0.9089], ["Ba", 0.5561, 0.2211, 0.6452], ["Ba", 0.8184, 0.0631, 0.6474], ["O", 0.7507, 0.0713, 0.7999], ["O", 0.5194, 0.5466, 0.9017], ["O", 0.3634, 0.1764, 0.5568], ["Ba", 0.114, 0.4913, 0.59], ["O", 0.5063, 0.5212, 0.9667], ["O", 0.985, 0.984, 0.557], ["O", 0.9785, 0.9844, 0.9686], ["O", 0.7755, 0.4675, 0.6122], ["Ba", 0.6088, 0.4954, 0.7718], ["O", 0.3982, 0.0741, 0.7363], ["Ba", 0.1328, 0.1347, 0.931], ["O", 0.2464, 0.7451, 0.9095], ["O", 0.4889, 0.6882, 0.6035], ["Ba", 0.2614, 0.9629, 0.8677], ["O", 0.7594, 0.2271, 0.676], ["Ba", 0.6156, 0.0066, 0.7079], ["O", 0.3132, 0.0027, 0.8147], ["O", 0.8281, 0.6625, 0.9681], ["O", 0.3395, 0.1146, 0.9093], ["Ba", 0.2663, 0.5091, 0.7941], ["Ba", 0.7682, 0.6743, 0.8789], ["Ba", 0.7799, 0.9942, 0.5868], ["O", 0.6206, 0.8212, 0.6754], ["O", 0.8815, 0.8674, 0.9125], ["Ba", 0.0377, 0.6624, 0.7422], ["O", 0.5145, 0.5039, 0.5553], ["O", 0.9577, 0.9456, 0.6179], ["O", 0.5252, 0.0091, 0.5547], ["O", 0.1436, 0.7328, 0.6244], ["O", 0.0624, 0.0448, 0.7967], ["O", 0.8675, 0.6938, 0.7736], ["Ba", 0.1902, 0.1447, 0.7521], ["O", 0.2669, 0.4913, 0.6669], ["O", 0.8344, 0.1876, 0.5557], ["Ba", 0.7891, 0.751, 0.7016], ["O", 0.1495, 0.3463, 0.9665], ["Ba", 0.1809, 0.1706, 0.5904], ["Ba", 0.5401, 0.5652, 0.6443], ["O", 0.7272, 0.5402, 0.6718], ["Ba", 0.5608, 0.3741, 0.9306], ["Ba", 0.1339, 0.9859, 0.6576], ["O", 0.3178, 0.7848, 0.7121], ["Ba", 0.0089, 0.7279, 0.9288], ["Ba", 0.3711, 0.8772, 0.5914], ["Ba", 0.2933, 0.3755, 0.8692], ["Ba", 0.0518, 0.5328, 0.8746], ["Ba", 0.9207, 0.508, 0.6499], ["O", 0.0954, 0.8867, 0.7085], ["Ba", 0.8932, 0.2721, 0.7685], ["O", 0.372, 0.72, 0.9693], ["O", 0.1654, 0.8284, 0.5573], ["Ba", 0.0001, 0.302, 0.7057], ["O", 0.511, 0.6828, 0.7732], ["O", 0.592, 0.5439, 0.7259], ["Ga", 0.4939, 0.6486, 0.5706], ["O", 0.695, 0.3271, 0.9682], ["O", 0.1696, 0.3435, 0.5568], ["O", 0.342, 0.1632, 0.9667], ["Ba", 0.9496, 0.7393, 0.5917], ["Ba", 0.7276, 0.8194, 0.9477], ["Ba", 0.9498, 0.1354, 0.833], ["Ga", 0.181, 0.3151, 0.6498], ["Ba", 0.3903, 0.9625, 0.9394], ["Ba", 0.4398, 0.9377, 0.7808], ["Ba", 0.3844, 0.5932, 0.7275], ["O", 0.0575, 0.3013, 0.623], ["O", 0.6541, 0.804, 0.5541], ["O", 0.8382, 0.0683, 0.7352], ["Ba", 0.9106, 0.3279, 0.937], ["Ga", 0.2921, 0.947, 0.7099], ["O", 0.3857, 0.0263, 0.6783], ["Ba", 0.3257, 0.561, 0.9298], ["O", 0.0577, 0.1654, 0.6722], ["O", 0.1962, 0.7016, 0.7814], ["Ba", 0.3475, 0.7585, 0.6616], ["O", 0.786, 0.1099, 0.9683], ["Ba", 0.6206, 0.3397, 0.7084], ["O", 0.6094, 0.0863, 0.6125], ["Ga", 0.2498, 0.1363, 0.813]]}, "definitions": "The barrier for holes is the channel's valence edge less the insulator's, and that for electrons is the insulator's conduction edge less the channel's. By our own rule, the glass's valence edge passes over one filled level for every 20 anions, which in oxides usually puts it 0.2 to 0.7 eV under the highest, and with nitrogen can put it further. Its conduction edge passes over up to as many empty levels that are spread over fewer than ten atoms.", "run_times": ["r²SCAN and HSE06 on the channel's crystal (8 atoms): 8 s on 16 vCPUs (Intel Xeon).", "melt, quench and vibrations of the glass with PET-MAD, 6 runs (92 atoms): 1,578 to 1,621 s each on 4 vCPUs (AMD EPYC).", "r²SCAN relaxation of the glass in the DFT code, 6 runs (92 atoms): 370 to 1,629 s each on 16 vCPUs (Intel Xeon).", "levels of the glass in the DFT code, once with HSE06 and twice with dielectric-dependent PBE0, 6 runs (92 atoms): 443 to 630 s each on 16 vCPUs (Intel Xeon).", "melt and quench of the insulator on the channel with PET-MAD, 10 runs (264 atoms): 776 to 1,797 s each on 16 vCPUs (AMD EPYC, Intel Xeon).", "r²SCAN relaxation of the stack in the DFT code, 10 runs (360 atoms): 329 to 662 s each on 16 vCPUs (Intel Xeon)."]}